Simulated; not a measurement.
{"formula": "AgSnSeF", "space_group": "P4/nmm", "property": "electric field gradients and quadrupole couplings", "method": {"name": "r²SCAN", "program": "dft", "known_error": "In our tests on 74 crystals, 83 quadrupole couplings of various elements lay typically 10% from the measured ones, and within 25% four times in five, though small ones can be far off."}, "notes": ["The gradients are for atoms at rest. Vzz is the tensor's principal value of largest size.", "Spin–orbit coupling is left out, which can move the gradients at and beside Sn. In our tests it moved some heavy elements' by next to nothing, and Bi's in Bi₂Se₃ by over half.", "The remaining notes are on the crystal's structure and ground state.", "r²SCAN puts Cu's and Ag's filled d levels too high, so such a compound's gap is typically 0.6 to 1.1 eV too narrow, and can close."], "values": {"sites": {"Ag": {"Vzz_1e21_V_per_m2": -1.72, "asymmetry": 0.0, "Vzz_axis": "along c"}, "Sn": {"Vzz_1e21_V_per_m2": 5.51, "asymmetry": 0.0}, "Se": {"Vzz_1e21_V_per_m2": 8.35, "asymmetry": 0.0}, "F": {"Vzz_1e21_V_per_m2": 0.032, "asymmetry": 0.0}}}, "structure": {"origin_choice": 2, "cell": {"a": 4.059, "c": 9.476}, "sites": [["Ag", "2a", 0.75, 0.25, 0], ["Sn", "2c", 0.25, 0.25, 0.3452], ["Se", "2c", 0.25, 0.25, 0.7984], ["F", "2b", 0.75, 0.25, 0.5]], "relaxed_in": "r²SCAN", "starting_structure": "a calculated one from the Open Quantum Materials Database"}, "ground_state": {"method": "r²SCAN", "program": "dft", "energy_above_hull_meV_per_atom": 87, "magnetic_order": "none"}, "notes_on_the_results": {"notes": ["By Löwdin's projections, Ag's d orbitals hold 9.89 electrons, and dxy + dx²−y² − (dxz + dyz)/2 − dz² is 0.00, with z along the axis of Vzz. These counts move charge from anions to cations, so they compare only between sites with like neighbours, and to about 0.03 electron. A positive imbalance makes Vzz more positive, but uneven p orbitals, which aren't counted, often outweigh it."]}, "run_times": {"this_property": ["r²SCAN single point with electric field gradients (8 atoms, 256 k-points): 8 s on 4 vCPUs (AMD EPYC).", "r²SCAN single point (8 atoms, 256 k-points): 11 s on 4 vCPUs (AMD EPYC).", "Together these used 76 vCPU-seconds."]}}